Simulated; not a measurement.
{"material": "amorphous Ge₁₃Sn₁₃Si₁₁Te₆₃", "nominal_atomic_percent": {"Ge": 13.0, "Si": 11.0, "Sn": 13.0, "Te": 63.0}, "how_its_cells_were_made": "A learned potential (a NEP) cooled 6 melts of about 100 atoms (starting temperature 1200 K) at 0.7 K/ps, under 0.3 GPa, and another, PET-MAD, annealed them. VASP, in r²SCAN+rVV10 without spin, then relaxed each glass's atoms and volume at 0 K. The melts were cooled under a load, which was chosen to bring six trial glasses near their measured densities. So fast a quench leaves more disorder than a real glass has, and the composition may really crystallise or unmix.", "cells": 6, "density": {"method": "The volume that VASP's r²SCAN+rVV10 gave after the learned potential's quench.", "known_error": "It was about 4% under the measured density in 32 chalcogenide glasses and films.", "g_per_cm3": 5.27}, "thermal_conductivity": {"method": "Calculated by the harmonic theory of Allen and Feldman, in r²SCAN+rVV10 without spin, by our plane-wave PAW DFT code. That relaxed each cell's atoms again at its volume, to 0.003 eV/Å, and found its force constants by perturbation theory, at 300 eV and Γ. They were interpolated to 4×4×4 wavevectors, with the long-ranged forces of the Born charges. Those forces are left out in cells 1, 2, 4, 5 and 6, where the filled and empty levels at that k-point, which may be a defect's, lie within 0.5 eV, and the levels there are smeared by 0.05 eV. A mode's diffusivity sums its couplings to the others by the heat flux, and we gave that sum's delta function a Gaussian's standard deviation of 0.3 meV, which is four spacings of the lower half of the modes. The modes have Bose–Einstein statistics, and the structure is frozen at every temperature. Anharmonicity, the long free paths of sound waves, any electrons' heat and a film's interfaces are left out.", "known_error": "It usually reads low, and it failed its check on changes. For about 35 chalcogenide glasses and films at room temperature, it gave a median of about 0.75 of the measured value, and 0.6 to 1.15 for eight in ten. Most bulk selenides read about 0.7, as did Ge₂Sb₂Te₅, the best-measured film, while one laboratory's films and two Te-rich glasses mostly read high. It followed the changes among bulk Ge–Ga–Se glasses, but among like tellurides it did worse than assuming none. Other temperatures are unchecked, and many such glasses soften or crystallise below 600 K.", "numerical_tests": "In tests on about ten chalcogenide cells, another k-point moved the value at 300 K by up to 4%, and the recommended 500 eV by about 1% at most. Leaving out the Born charges' forces lowered it by 2 to 6%. VASP's force constants, with our own sum, gave 7% more in one cell. Twice the atoms moved GeSe₂'s by −1 ± 3%.", "at_300_k_w_per_m_k": 0.133, "its_standard_error_over_the_cells": 0.003, "by_cell_at_300_k_w_per_m_k": {"1": 0.133, "2": 0.137, "3": 0.125, "4": 0.142, "5": 0.135, "6": 0.127}, "thermal_diffusivity_at_300_k_mm2_per_s": 0.114, "by_temperature_w_per_m_k": {"100 K": 0.126, "150 K": 0.13, "200 K": 0.132, "250 K": 0.132, "300 K": 0.133, "400 K": 0.133, "500 K": 0.134, "600 K": 0.134}}, "minimum_thermal_conductivity": {"method": "Cahill and Pohl's formula, for comparison, with the speeds of sound from Voigt's averages of VASP's r²SCAN+rVV10 elastic constants. For those a learned potential proposed how the ions follow a strain.", "known_error": "It reads high. For about 35 chalcogenides, the value at 300 K was a median 1.3 times the measured one, and 1.1 to 2.1 for eight in ten. Such cells' Young's moduli average about 14% under the measured ones, so the speeds are probably a little low.", "longitudinal_and_transverse_speeds_km_per_s": [2.32, 1.23], "at_300_k_w_per_m_k": 0.25, "at_high_temperature_w_per_m_k": 0.25}, "thermodynamics": {"method": "Our harmonic sums over the same r²SCAN+rVV10 modes of our DFT code, at constant volume.", "known_error": "They weren't checked against measurements. They leave out anharmonicity, expansion, the glass transition and the configurational entropy.", "heat_capacity_j_per_g_k": {"100 K": 0.177, "150 K": 0.2, "200 K": 0.211, "250 K": 0.217, "300 K": 0.221, "400 K": 0.225, "500 K": 0.227, "600 K": 0.228}, "vibrational_entropy_at_300_k_j_per_k_and_mole_of_atoms": 46.3, "zero_point_energy_mev_per_atom": 22.5}, "vibrations": {"method": "Our sums over the same harmonic r²SCAN+rVV10 modes and Allen–Feldman diffusivities of our DFT code, with the cells pooled. A participation ratio is 1 where all atoms share a mode's energy equally.", "known_error": "They weren't checked against measurements. In four cells of various glasses, VASP's wavenumbers agreed within about 5 cm⁻¹ (root mean square). So small a cell describes the lowest band poorly, and overstates a localised mode's participation ratio.", "columns": ["per cent of the modes", "their mean diffusivity in mm²/s", "per cent of the conductivity at 300 K", "their mean participation ratio at Γ", "per cent of the infrared intensity at Γ, by the Born charges of cell 3"], "by_wavenumber_per_cm": {"0 to 50": [21.8, 0.276, 54.9, 0.44, 8.3], "50 to 100": [33.0, 0.125, 37.2, 0.39, 17.0], "100 to 150": [20.3, 0.037, 6.7, 0.18, 24.1], "150 to 200": [9.0, 0.009, 0.7, 0.06, 11.3], "200 to 250": [5.5, 0.003, 0.2, 0.03, 7.0], "250 to 300": [0.7, 0.001, 0.0, 0.02, 3.1], "300 to 350": [5.0, 0.005, 0.2, 0.03, 17.3], "350 to 400": [4.2, 0.007, 0.2, 0.03, 11.7], "400 to 450": [0.1, 0.0, 0.0, 0.02, 0.1], "450 to 500": [0.5, 0.0, 0.0, 0.02, 0.0]}}, "run_times": ["r²SCAN+rVV10 relaxation, perturbation theory and Allen–Feldman sums in our DFT code, 5 runs (100 atoms): 2,463 to 2,837 s each on 16 vCPUs (AMD EPYC).", "r²SCAN+rVV10 relaxation, perturbation theory with a field and Allen–Feldman sums in our DFT code (100 atoms): 2,861 s on 16 vCPUs (AMD EPYC)."]}